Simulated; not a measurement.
{"formula": "GdCu2Sn2", "space_group": "P4/nmm", "property": "orbital make-up of the electronic states", "method": {"name": "r²SCAN, with Löwdin's projections of the states", "program": "our DFT code", "known_error": "In our tests on 61 crystals, our DFT code and VASP agreed within 0.05 eV on a centre and 1 point on a share nine times in ten, but another choice of orbitals often changes a share by 10 to 60% of itself, and typically moves a centre by 0.1 eV, or by 0.3 for an early metal's d and 0.7 for a metal's p."}, "notes": ["Our DFT code projects the states on free atoms' orbitals, made orthogonal by Löwdin's method, and our own script averages over energy, so counts and shares are approximate.", "A shell's centre is the mean energy of the middle 80% of its filled states, over all its element's atoms, and its marks are the means around their 10% and 90% points. Its count includes its share of the bonds, so a formally empty shell has one too.", "r²SCAN puts Gd's filled 4f states about 3 eV too high, and its empty ones too low.", "Energies are from the Fermi level, and states are counted down to −12 eV, or −17 for Gd 5d, Sn 5s and Sn 5p. A shell may have gaps between its marks, so its centre is a mean and needn't be a level. Weight in a distant band can pull a mark far out, and the centre too.", "Densities of states are of both spins, and are converged to about 5%, except beside narrow peaks and in dips. Those at the Fermi level are averaged over about 0.1 eV, so beside a steep edge they take in its tail.", "The rest of the states lies in shells that aren't named, such as most elements' outer s, or in no orbital, as between the atoms. Most metals' empty p shells aren't projected on, so their neighbours' counts and shares take in part of that weight.", "The d shell of Gd is wide enough to take in part of the neighbours' states, so its weight in the filled states and at the Fermi level can be too high.", "These states are calculated without spin–orbit coupling, which would split Gd 4f and Sn 5p.", "The remaining notes are on the crystal's structure and ground state.", "A real form can lie above another if it is made at high pressure or temperature. DFT can also misrank two forms, as r²SCAN puts rutile above anatase, and hcp Co above bcc.", "r²SCAN puts grey tin, the reference for Sn, about 0.1 eV per atom too far below white tin, the metal (against the real difference in Mehl et al., arXiv:2010.07168). So a metal's formation energy can be about 0.1 eV too high for each Sn atom, as our fit to measured intermetallics also finds, with a wide scatter. That changes its energy above the hull only where elemental Sn is a competing phase.", "r²SCAN can choose the wrong magnetic order in a metal."], "caution": "The crystal's structure or ground state is in some doubt; see the notes after the results.", "values": {"filled_shells": {"Gd 5d": {"electrons_per_atom": 2.2, "centre_eV": -2.37, "lower_mark_eV": -7.0, "upper_mark_eV": -0.4}, "Gd 4f": {"electrons_per_atom": 7.1, "centre_eV": -5.99, "lower_mark_eV": -6.0, "upper_mark_eV": -6.0}, "Cu 3d": {"electrons_per_atom": 9.7, "centre_eV": -3.48, "lower_mark_eV": -4.3, "upper_mark_eV": -2.5}, "Sn 5s": {"electrons_per_atom": 1.4, "centre_eV": -7.84, "lower_mark_eV": -10.2, "upper_mark_eV": -2.6}, "Sn 5p": {"electrons_per_atom": 3.1, "centre_eV": -3.21, "lower_mark_eV": -6.5, "upper_mark_eV": -0.8}}, "states_at_the_fermi_level_per_eV_per_atom": 0.3, "mean_states_per_eV_per_atom_in_ranges_from_the_fermi_level": {"−1.5 to 0 eV": 0.44, "−0.3 to 0 eV": 0.38, "0 to 0.3 eV": 0.29, "0 to 1.5 eV": 1.15}, "shares_at_the_fermi_level_percent": {"Sn 5p": 40, "Gd 5d": 29, "Cu 3d": 12, "Sn 5s": 6, "Gd 4f": 5, "the rest": 8}, "states_at_the_fermi_level_per_eV_per_atom_of_its_element": {"Gd 5d": 0.43, "Gd 4f": 0.067, "Cu 3d": 0.089, "Sn 5s": 0.046, "Sn 5p": 0.3}}, "structure": {"origin_choice": 2, "cell": {"a": 4.382, "c": 10.632}, "sites": [["Gd", "2c", 0.25, 0.25, 0.2373], ["Cu", "2a", 0.75, 0.25, 0], ["Cu", "2c", 0.25, 0.25, 0.6376], ["Sn", "2b", 0.75, 0.25, 0.5], ["Sn", "2c", 0.25, 0.25, 0.8717]], "relaxed_in": "r²SCAN", "starting_structure": "a calculated one from the Materials Project"}, "ground_state": {"method": "r²SCAN", "program": "our DFT code", "energy_above_hull_meV_per_atom": 20, "magnetic_order": "antiferromagnetic"}, "notes_on_the_results": {"notes": ["Within 1.5 eV of the Fermi level the density of states, per eV and atom and averaged over about 0.1 eV, is highest (5.62) at +1.15 eV. It stays above half of that from +1.02 to +1.23 eV. Within 1.5 eV of the Fermi level it is lowest (0.15) at +0.65 eV.", "The remaining notes are on the crystal's structure and ground state.", "Another structure of this formula, one built by analogy with a form of GdCu₂Ge₂, in space group C2/m, lies 18 meV per atom below the crystal."]}, "run_times": {"this_property": ["Our DFT code, r²SCAN single point with density of states (10 atoms, 256 k-points, 1,575-point k-mesh for the density of states, spin-polarised): 1.8 min on 16 vCPUs (AMD EPYC)."]}}